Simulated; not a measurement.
{"formula": "K2EuGeSe5", "space_group": "P2_1/c", "property": "Bader charges", "method": {"name": "r²SCAN+rVV10, with Bader's analysis of the density", "program": "our DFT code", "known_error": "In our tests on over 100 crystals, our DFT code's and VASP's mean charges of an element differed by 0.01 e in the median, and by about 0.3 e at most, in perchlorates, where our DFT code's match a calculation with all the electrons."}, "notes": ["Sites are numbered by element in the order of the structure's list, and are given only where an element's atoms differ by 0.05 e or more.", "A Bader charge is not an oxidation state: in a salt it's usually smaller, and in an alloy it also counts how the atoms share the space.", "Our own script averages the atoms' charges, and gives any maximum of the density on a bond between two like atoms of a non-metal or metalloid to those atoms.", "The remaining notes are on the crystal's structure and ground state.", "r²SCAN can make the volume of a compound of divalent Eu 5% too small.", "r²SCAN puts europium's filled 4f states too high, so the real gap may be much wider than r²SCAN's.", "r²SCAN+rVV10 can choose the wrong magnetic order, or give one to a crystal that really has none."], "caution": "The crystal's structure or ground state is in some doubt; see the notes after the results.", "values": {"mean_charges_e": {"K": 0.81, "Eu": 1.5, "Ge": 1.01, "Se": -0.83}, "charges_of_unlike_sites_e": {"Se1": -1.03, "Se2": -0.69, "Se3": -0.98, "Se4": -0.81, "Se5": -0.62}, "mean_basin_volumes_Å3": {"K": 22.2, "Eu": 20.2, "Ge": 15.5, "Se": 35.1}}, "structure": {"cell": {"a": 11.747, "b": 9.885, "c": 8.801, "beta": 90.51}, "sites": [["K", "4e", 0.0417, 0.2042, 0.0223], ["K", "4e", 0.1985, 0.5496, 0.8705], ["Eu", "4e", 0.4844, 0.2283, 0.1029], ["Ge", "4e", 0.2525, 0.0175, 0.7985], ["Se", "4e", 0.0687, 0.5123, 0.1979], ["Se", "4e", 0.2531, 0.6425, 0.5037], ["Se", "4e", 0.2894, 0.2425, 0.8662], ["Se", "4e", 0.4066, 0.537, 0.1355], ["Se", "4e", 0.4181, 0.5649, 0.67]], "relaxed_in": "r²SCAN+rVV10", "starting_structure": "a measured one from the Crystallography Open Database"}, "ground_state": {"method": "r²SCAN+rVV10", "program": "our DFT code", "energy_above_hull_meV_per_atom": 17, "magnetic_order": "ferromagnetic", "kind_of_order_is_decided_in_this_method": false}, "notes_on_the_results": {"notes": ["The remaining notes are on the crystal's structure and ground state.", "The magnetic order is undecided, since the lowest states are too close to rank with confidence."]}, "run_times": {"this_property": ["Our DFT code, r²SCAN+rVV10 single point with Bader charges (36 atoms, 54 k-points, spin-polarised): 3.5 min on 16 vCPUs (AMD EPYC)."]}}